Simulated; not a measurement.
{"material": "amorphous As₂₂Se₇₈", "family": "selector and phase-change alloys", "design": {"base": "Se", "second": "As", "second_percent": 22, "third": null, "third_percent": 0, "fourth": null, "fourth_percent": 0}, "nominal_atomic_percent": {"As": 22.0, "Se": 78.0}, "method": "One cell of this glass, which learned potentials quenched from the melt and DFT then relaxed. One cell's values scatter about the glass's. The melts were cooled under a load, which was chosen to bring six trial glasses near their measured densities. So fast a quench leaves more disorder than a real glass has, and the composition may really crystallise or unmix. VASP then calculated the cells in r²SCAN+rVV10 at one k-point, without spin. A cell counts as relaxed if no force is over 0.15 eV/Å. A learned potential proposes how the ions follow a strain or a field, and directions in which it slides are pinned. That can leave one cell's modulus a fifth too high. The moduli are Voigt's averages, an upper bound. Neighbours are counted within 0.4 Å of the sum of their covalent radii but not across four-membered rings, and their means are over the atoms. The mean bond length averages each kind of bond's median. The formation energy is from the elements' crystals and molecules, whose runs had their own cutoff and k-meshes, with no correction. The electrons' responses are plain r²SCAN's. The spectrum is of independent electrons on a finer mesh, with the empty bands raised by HSE06's shift. Tauc's line is fitted where α is 100,000 to 400,000 per cm. The index is at 1550 nm, from that spectrum alone. The index leaves out the defects' absorption, below the Tauc gap or under 0.25 eV in r²SCAN. A nearly gapless cell's index can be a fifth from the others'.", "check_against_measurements": {"summary": "Against measurements on chalcogenide films and glasses, this method's mean error, and its root-mean-square error in a change, were: density 3% low and 4% (32 cases, and 1 with no value); Young's modulus 14% low and 20% (32 cases); index 7% high and 11% (18 cases); dielectric constant κ 4% high and 24% (8 cases, and 2 with no value); Tauc gap 22% low and 29% (27 cases). Over amorphous materials of all sorts, they were 1% high and 2% for 50 bond lengths, and 1% high and 13% for 53 coordination numbers. Between like materials the Tauc gap did no better than predicting no change. There were too few cases to judge dielectric constant κ. No formation energy or thermal conductivity was compared.", "properties": {"density": {"bar": "met", "least_change_taken_as_resolved": "10%"}, "Young's modulus": {"bar": "missed, with an error in a change of 20%, against a bar of 13% and 44% for predicting no change", "least_change_taken_as_resolved": "22%"}, "refractive index": {"bar": "missed, with an error in a change of 11%, against a bar of 3.5% and 22% for predicting no change", "least_change_taken_as_resolved": "13%"}, "mean bond length": {"bar": "missed, with an error in a change of 2.7% among films, against a bar of 2% and 22% for predicting no change", "least_change_taken_as_resolved": "4%"}, "mean coordination number": {"bar": "missed, with an error in a change of 13% (15% among films), against a bar of 10% and 69% for predicting no change", "least_change_taken_as_resolved": "17%"}}, "failed": {"Tauc gap, between like materials": "an error in a change of 29%, against a bar of 9% and 24% for predicting no change"}}, "atoms_in_the_cell": {"As": 22, "Se": 78}, "density_g_per_cm3": 4.196, "youngs_modulus_gpa": 12.373, "mean_coordination": 2.22, "mean_bond_length_angstrom": 2.4, "formation_energy_ev_per_atom": 0.02, "static_dielectric_constant": 8.705, "refractive_index": 2.678, "tauc_gap_ev": 1.573, "bulk_modulus_gpa": 10.362, "shear_modulus_gpa": 4.755, "electronic_dielectric_constant": 7.017, "hse06_gap_between_levels_at_gamma_ev": 1.953, "failures": [], "structure_from_the_learned_potential": {"cubic_cell_side_angstrom": 14.556, "positions_angstrom": {"As": [[9.22, 8.006, 1.774], [13.441, 12.992, 2.314], [7.57, 10.273, 9.0], [12.282, 12.53, 10.694], [14.194, 10.158, 6.326], [8.555, 13.265, 3.985], [12.638, 6.764, 5.819], [8.741, 12.987, 7.513], [6.138, 5.619, 14.391], [11.725, 0.051, 13.807], [2.553, 13.336, 6.202], [7.428, 2.582, 2.007], [4.867, 10.657, 12.619], [10.708, 3.868, 6.705], [2.587, 10.272, 7.751], [7.856, 4.329, 11.076], [7.359, 12.486, 13.425], [11.775, 14.286, 4.926], [10.503, 4.066, 3.42], [11.133, 6.393, 13.375], [4.887, 1.987, 4.173], [13.56, 9.437, 1.295]], "Se": [[6.155, 0.606, 2.606], [10.131, 3.899, 10.38], [6.037, 2.483, 8.401], [4.186, 1.729, 11.315], [4.018, 14.084, 10.509], [3.247, 1.028, 6.865], [7.023, 12.947, 5.82], [0.614, 12.492, 14.315], [0.503, 3.413, 13.918], [7.265, 10.205, 12.677], [1.625, 11.503, 12.319], [1.769, 1.226, 8.642], [12.277, 3.333, 4.912], [10.558, 13.127, 12.28], [3.067, 6.752, 2.789], [10.497, 12.238, 5.05], [5.364, 9.436, 9.6], [7.745, 11.425, 2.641], [14.367, 1.842, 7.359], [12.685, 1.493, 8.897], [3.871, 9.377, 14.417], [14.226, 7.883, 7.236], [5.101, 12.4, 14.276], [2.818, 7.379, 13.654], [11.837, 13.835, 8.654], [10.603, 10.935, 9.914], [4.021, 13.258, 4.285], [2.488, 4.818, 9.393], [9.301, 1.964, 3.415], [11.05, 8.518, 5.219], [10.782, 8.778, 13.342], [7.5, 6.969, 3.08], [2.952, 2.813, 2.953], [1.905, 10.227, 5.438], [6.632, 4.66, 9.03], [2.046, 4.786, 7.134], [5.25, 7.649, 8.017], [11.793, 5.695, 7.816], [1.393, 1.111, 3.43], [11.877, 9.498, 8.642], [9.317, 5.154, 5.194], [13.112, 6.407, 0.258], [1.036, 10.751, 1.263], [6.084, 3.97, 3.484], [13.747, 0.346, 12.48], [4.145, 5.074, 6.036], [3.926, 4.612, 14.255], [5.963, 7.566, 1.35], [8.9, 12.199, 0.745], [12.039, 11.043, 2.229], [9.446, 5.963, 0.46], [14.517, 8.644, 3.396], [2.605, 7.188, 9.865], [10.37, 1.971, 13.44], [13.935, 13.204, 4.68], [12.82, 9.402, 12.294], [9.198, 0.826, 7.617], [11.664, 0.065, 2.508], [5.873, 6.795, 12.292], [11.254, 7.589, 3.025], [4.532, 2.402, 0.28], [3.862, 7.15, 4.963], [2.428, 13.761, 2.598], [1.367, 7.653, 11.766], [0.45, 11.28, 8.316], [7.471, 9.934, 6.575], [1.797, 13.259, 10.824], [0.755, 6.457, 3.06], [8.065, 6.699, 11.387], [7.165, 12.62, 9.36], [4.051, 12.161, 7.655], [7.455, 2.017, 6.588], [9.933, 1.681, 11.116], [5.838, 1.783, 12.975], [13.035, 8.156, 10.383], [7.475, 7.653, 7.278], [14.036, 2.608, 11.975], [13.293, 4.117, 0.737]]}}, "structure_relaxed_by_dft": {"cubic_cell_side_angstrom": 14.565, "positions_angstrom": {"As": [[9.208, 7.919, 1.622], [13.547, 13.187, 2.424], [7.489, 10.275, 9.17], [12.312, 12.427, 10.664], [14.06, 10.153, 6.438], [8.28, 13.06, 3.917], [12.249, 6.737, 5.795], [8.614, 12.947, 7.475], [6.192, 5.572, 14.25], [11.908, 14.408, 13.881], [2.435, 13.421, 6.48], [7.34, 2.55, 2.083], [5.008, 10.843, 12.462], [10.433, 3.828, 6.718], [2.538, 10.209, 7.745], [8.018, 4.354, 10.691], [7.541, 12.524, 13.685], [11.482, 14.337, 4.869], [10.654, 3.722, 3.39], [11.336, 6.343, 13.43], [4.659, 2.276, 4.228], [13.95, 9.631, 1.256]], "Se": [[5.896, 0.73, 2.786], [10.333, 3.654, 10.611], [6.063, 2.94, 8.038], [4.869, 1.467, 11.229], [4.314, 13.842, 10.625], [3.218, 1.088, 7.163], [6.826, 12.917, 5.87], [0.871, 12.54, 14.338], [0.553, 3.4, 13.782], [7.4, 10.433, 12.469], [1.529, 11.584, 12.212], [1.786, 1.473, 8.947], [12.212, 3.13, 5.133], [10.724, 12.843, 12.459], [3.218, 7.102, 2.926], [10.326, 12.191, 4.881], [5.216, 9.526, 9.713], [7.553, 11.061, 2.755], [14.4, 1.722, 7.522], [12.559, 1.472, 8.879], [3.938, 9.418, 14.085], [14.044, 7.775, 7.096], [5.241, 12.367, 14.376], [2.979, 7.445, 13.214], [11.719, 13.812, 8.73], [10.551, 10.902, 9.911], [3.791, 13.503, 4.465], [2.4, 4.888, 9.238], [9.145, 1.797, 3.546], [10.841, 8.617, 5.16], [10.873, 8.715, 13.374], [7.47, 6.883, 2.894], [2.777, 3.053, 2.897], [1.74, 10.336, 5.467], [7.577, 4.743, 8.339], [2.151, 4.797, 6.954], [5.32, 7.514, 8.401], [11.42, 5.698, 7.846], [1.2, 1.461, 3.645], [11.753, 9.463, 8.561], [9.485, 5.171, 4.926], [13.307, 6.45, 0.308], [1.401, 10.942, 1.394], [6.064, 4.085, 3.477], [13.771, 0.272, 12.343], [4.319, 5.247, 6.04], [3.957, 4.637, 14.03], [5.991, 7.533, 1.161], [8.933, 11.705, 0.985], [12.296, 11.131, 2.149], [9.639, 5.812, 0.473], [14.369, 8.634, 3.425], [2.357, 7.334, 9.477], [10.344, 1.655, 13.707], [13.718, 13.41, 4.845], [12.847, 9.285, 12.176], [9.025, 0.801, 7.608], [11.585, 0.062, 2.457], [6.043, 6.717, 12.109], [11.234, 7.79, 2.963], [4.5, 2.469, 0.239], [3.994, 7.394, 5.127], [2.085, 13.996, 2.9], [1.34, 7.789, 11.514], [0.382, 11.065, 8.502], [7.374, 9.945, 6.745], [1.962, 13.473, 10.92], [0.921, 6.615, 3.091], [8.286, 6.632, 11.397], [7.222, 12.67, 9.447], [3.975, 12.118, 7.764], [7.269, 1.792, 6.412], [9.814, 1.515, 11.406], [6.073, 1.681, 13.227], [12.866, 8.049, 10.248], [7.505, 7.671, 7.471], [13.89, 2.573, 11.966], [13.525, 4.168, 0.758]]}}, "run_times": ["melt and quench on a learned NEP in LAMMPS, and an anneal on PET-MAD-S 1.6, 6 runs (100 atoms): 903 to 1,246 s each on 4 vCPUs (AMD EPYC).", "r²SCAN+rVV10 relaxation in VASP, 6 runs (100 atoms): 630 to 1,964 s each on 16 vCPUs (AMD EPYC, Intel Xeon).", "r²SCAN response to a field in VASP, 4 runs (100 atoms): 1,509 to 1,774 s each on 16 vCPUs (AMD EPYC).", "r²SCAN+rVV10 force constants in VASP, 4 runs (100 atoms): 351 to 627 s each on 16 vCPUs (AMD EPYC, Intel Xeon).", "r²SCAN+rVV10 elastic constants in VASP, 6 runs (100 atoms): 636 to 1,133 s each on 16 vCPUs (AMD EPYC).", "HSE06 levels in VASP, 4 runs (100 atoms): 142 to 315 s each on 16 vCPUs (AMD EPYC, Intel Xeon).", "r²SCAN optical spectrum in VASP, 4 runs (100 atoms): 361 to 543 s each on 16 vCPUs (AMD EPYC, Intel Xeon)."]}